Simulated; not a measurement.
{"formula": "CuFeSe2", "space_group": "P-42m", "property": "relaxed structure and ground state", "method": {"name": "RPBE", "program": "dft", "in_general": "The crystal is relaxed with density functional theory in a plane-wave PAW code, using RPBE, a GGA functional, with spin. DFT starts from a learned potential's guess (PET-MAD or PET-OMat) where that lies near the starting structure, and from the starting structure too where the guess goes far. A few collinear magnetic orders are tried wherever a moment survives, and the relaxation keeps the starting symmetry unless such an order lowers it. All this is at 0 K, for perfectly ordered crystals, without zero-point energy, spin–orbit coupling, a Hubbard U or long-range dispersion forces.", "caveats": ["X-rays barely tell Cu from Fe. Here Fe is on two sites in equal numbers, as Mössbauer spectra show. The structure was published in P-42c, but lies within 0.1 Å of one in P-42m with half the cell."]}, "caution": "Some of these results are doubtful; see the notes after them.", "values": {"volume_Å3_per_atom": 22.98, "density_g_per_cm3": 5.01, "formation_energy_eV_per_atom": -0.276, "band_gap_eV": 0.14, "least_direct_gap_eV": 0.48, "magnetic_order": "antiferromagnetic", "net_spin_moment_μB_per_formula_unit": 0.0, "largest_atomic_spin_moment_μB": 2.97}, "structure": {"cell": {"a": 5.722, "c": 5.614}, "sites": [["Cu", "2e", 0.5, 0, 0], ["Fe", "1a", 0, 0, 0], ["Fe", "1c", 0, 0, 0.5], ["Se", "4n", 0.2411, 0.2411, 0.2528]], "relaxed_in": "RPBE", "starting_structure": "a guess, made by exchanging Cu and Fe in an entry of the Crystallography Open Database", "before_relaxation": {"space_group": "P-42c", "cell": {"a": 5.53, "c": 11.049}, "sites": [["Fe", "2a", 0, 0, 0.25], ["Fe", "2e", 0, 0, 0], ["Cu", "4m", 0, 0.5, 0.0001], ["Se", "8n", 0.2487, 0.2597, 0.1254]]}}, "notes_on_the_results": {"notes": ["Relaxed CuFeSe₂: space group P-42m, 8 atoms in the primitive cell, 22.98 Å³ per atom, 5.01 g/cm³", "The crystal began in space group P-42c with 16 atoms in the primitive cell, and ended within 0.03 Å of this higher symmetry.", "Neighbours: Cu has 4 Se at 2.47 Å and 2 Fe at 2.86 Å [CuSe₄ tetrahedron]. Fe1 has 4 Se at 2.41 Å, 2 Fe at 2.81 Å and 4 Cu at 2.86 Å [FeSe₄ tetrahedron]. Fe2 has 4 Se at 2.39 Å and 2 Fe at 2.81 Å [FeSe₄ tetrahedron]. Se has 2 Fe at 2.39 and 2.41 Å and 2 Cu at 2.47 Å.", "DFT ends in this structure both from the starting structure and from a learned potential's guess.", "Formation energy: −0.276 eV per atom, from fcc Cu (space group Fm-3m), ferromagnetic bcc Fe (space group Im-3m) and trigonal Se (space group P3_121).", "Magnetism: undecided, since the states that were compared may fill their orbitals differently. The results here are for the one that ends lowest, which is antiferromagnetic, with no net moment. Spins are opposed in all of the Fe1–Fe2 pairs at 2.81 Å. The spins form alternating (102) layers, 2.5 Å apart. The moments within atomic spheres, whose radii are about 0.4 of each atom's shortest bond and so grow with it, are Fe2 ±2.97; Fe1 ±2.88; Cu ±0.05 and 0.00 μB.", "This is the lowest state found from 12 collinear starts. On the structure relaxed from parallel spins, rougher runs with fewer k-points give the states these energies in meV per Fe, by the share of pairs that are opposed: this order (all of Fe1–Fe2 at 2.81 Å, none of Fe2–Fe2 at 5.62 Å and half at 5.73 Å), −331; all of Fe1–Fe2 at 2.81 Å, none of Fe2–Fe2 at 5.62 Å and all at 5.73 Å, −329; all of Fe1–Fe2 at 2.81 Å, none of Fe2–Fe2 at 5.62 Å and none at 5.73 Å, −328; parallel, 0. With each relaxed and with the full k-points, this state lies 336 meV per Fe below parallel spins. The list leaves out further states, from −152 up.", "This order drops a symmetry axis through the Fe ions, whose partly filled d level can then take a filling of its orbitals that parallel spins may have missed. So its difference from parallel spins may not be a coupling of the spins and isn't counted as one, and the order is in doubt.", "Band gap (RPBE): 0.14 eV, indirect. The least direct gap is 0.48 eV. That is in the zone of the magnetic cell, which is twice as large as the crystal's primitive cell and folds its bands."], "on_the_method": {"caveats": ["This order drops a symmetry axis through the Fe ions, whose partly filled d level can then take a filling of its orbitals that parallel spins may have missed. So its difference from parallel spins may not be a coupling of the spins and isn't counted as one, and the order is in doubt."]}}, "run_times": {"this_calculation": ["The learned potential PET-OMat, first guess at the structure, which DFT may not use (16 atoms): 8 s on 4 vCPUs (Intel Xeon).", "RPBE single point, 12 runs (16 atoms): from 12 s (100 k-points, light settings) to 57 s (100 k-points, spin-polarised) on 4 vCPUs (AMD EPYC), summing to 6.4 min.", "RPBE single point, 8 runs (32 atoms, spin-polarised): from 27 s to 63 s (both of those: 54 k-points, light settings) on 16 vCPUs (AMD EPYC), summing to 5.7 min.", "RPBE relaxation, 8 runs: from 21 s (16 atoms, 100 k-points, 7 steps) to 1.7 min (32 atoms, 24 k-points, spin-polarised, 6 steps) on 16 vCPUs, summing to 7.5 min.", "RPBE single point with band energies, 2 runs (16 atoms, 100 k-points, spin-polarised): 47 s (bands at 15 k-points) and 88 s (bands at 95 k-points) on 16 vCPUs (Intel Xeon).", "Together these used 4.6 vCPU-hours."]}}